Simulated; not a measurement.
{"formula": "MoO2Cl2·H2O", "space_group": "Pmn2_1", "property": "electronic permittivity and Born charges", "method": {"name": "HSE06 perturbation theory, with the ions held, on the structure from r²SCAN+rVV10", "program": "dft", "known_error": "In our tests of HSE06 on 19 crystals without moments, the electronic permittivity was typically 2% from the measured one, and at worst 35% too low, but no tested crystal was molecular or hydrogen-bonded."}, "notes": ["The indices and the reflectance, at normal incidence, hold well below the gap and above the vibrations, and the polarisability is by Clausius and Mossotti's relation. A single permittivity is a mean over directions, and the single index and the reflectance follow from the mean electronic permittivity. The principal indices are listed lowest first, and the birefringence is their spread.", "Tensors have x along a and y in the plane of a and b, and a Born tensor is that of the atom at its site's listed position, with a row for each direction of the field. An element's sites are numbered in the structure's order.", "The structure's stability wasn't tested in HSE06.", "The remaining notes are on the crystal's structure and ground state.", "The gap in r²SCAN+rVV10 is typically 20 to 30% too narrow, by our tests."], "values": {"electronic_permittivity": 3.38, "refractive_index": 1.84, "principal_refractive_indices": [1.673, 1.914, 1.916], "birefringence": 0.243, "reflectance_below_the_gap": 0.087, "electronic_polarisability_Å3_per_formula_unit": 12.7, "electronic_permittivity_tensor": [[3.67, 0, 0], [0, 3.66, 0], [0, 0, 2.8]], "born_charges_e": [{"site": "Mo", "mean": 5.03, "tensor": [[4.92, 0, 0], [0, 6.62, 0.46], [0, 0.54, 3.56]]}, {"site": "O1", "mean": -1.13, "tensor": [[-0.73, 0, 0], [0, -0.64, -0.38], [0, -0.29, -2.02]]}, {"site": "O2", "mean": -1.17, "tensor": [[-1.16, 0, 0], [0, -0.81, -0.03], [0, 0.06, -1.53]]}, {"site": "O3", "mean": -2.14, "tensor": [[-0.78, 0, 0], [0, -5.15, -0.26], [0, -0.39, -0.49]]}, {"site": "H", "mean": 0.61, "tensor": [[0.74, 0.17, -0.3], [0.09, 0.53, 0], [-0.16, -0.04, 0.55]]}, {"site": "Cl", "mean": -0.9, "tensor": [[-1.87, -0.27, 0.19], [-0.23, -0.54, 0.02], [0.18, -0.02, -0.31]]}]}, "structure": {"cell": {"a": 9.088, "b": 3.864, "c": 6.831}, "sites": [["Mo", "2a", 0, 0.1929, 0], ["O", "2a", 0, 0.2403, 0.2435], ["O", "2a", 0, 0.2476, 0.6676], ["O", "2a", 0, 0.7458, 0.9695], ["H", "4b", 0.0858, 0.3271, 0.5963], ["Cl", "4b", 0.2504, 0.2696, 0.9376]], "relaxed_in": "r²SCAN+rVV10", "starting_structure": "a calculated one from the Materials Project"}, "ground_state": {"method": "r²SCAN+rVV10", "program": "dft", "energy_above_hull_meV_per_atom": 0, "magnetic_order": "none"}, "run_times": {"this_property": ["HSE06 single point (16 atoms, 24 k-points): 12 s on 16 vCPUs (AMD EPYC).", "HSE06 DFPT permittivity and Born charges with their ground state (16 atoms, 24 k-points, further k-points of its own for the field's response): 56 s on 16 vCPUs (AMD EPYC).", "Together these used 18 vCPU-minutes."]}}